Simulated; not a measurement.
{"formula": "LaZn5Al7", "space_group": "Imm2", "property": "orbital make-up of the electronic states", "method": {"name": "r²SCAN, with Löwdin's projections of the states", "program": "our DFT code", "known_error": "In our tests on 61 crystals, our DFT code and VASP agreed within 0.05 eV on a centre and 1 point on a share nine times in ten, but another choice of orbitals often changes a share by 10 to 60% of itself, and typically moves a centre by 0.1 eV, or by 0.3 for an early metal's d and 0.7 for a metal's p."}, "notes": ["Our DFT code projects the states on free atoms' orbitals, made orthogonal by Löwdin's method, and our own script averages over energy, so counts and shares are approximate.", "A shell's centre is the mean energy of the middle 80% of its filled states, over all its element's atoms, and its marks are the means around their 10% and 90% points. Its count includes its share of the bonds, so a formally empty shell has one too.", "In our tests against measurement (in arXiv:1505.05245 and arXiv:2007.11150), r²SCAN put the d states of Zn and Cd 1.6 to 3.2 eV too high.", "Energies are from the Fermi level, and states are counted down to −12 eV, or −17 for La 5d, Zn 3d and Al 3p. A shell may have gaps between its marks, so its centre is a mean and needn't be a level. Weight in a distant band can pull a mark far out, and the centre too.", "Densities of states are of both spins, and are converged to about 5%, except beside narrow peaks and in dips. Those at the Fermi level are averaged over about 0.1 eV, so beside a steep edge they take in its tail.", "The d shell of La is wide enough to take in part of the neighbours' states, so its weight in the filled states and at the Fermi level can be too high.", "The f shell of La is empty in the free atom, so its count is mixed in from other states, and its weight in the filled states and at the Fermi level depends much on the projection."], "caution": "Some of these results are doubtful; see the notes after them.", "values": {"filled_shells": {"La 5d": {"electrons_per_atom": 2.7, "centre_eV": -2.82, "lower_mark_eV": -6.9, "upper_mark_eV": -0.5}, "La 4f": {"electrons_per_atom": 0.2, "centre_eV": -1.08, "lower_mark_eV": -4.2, "upper_mark_eV": -0.1}, "Zn 3d": {"electrons_per_atom": 9.9, "centre_eV": -8.16, "lower_mark_eV": -8.6, "upper_mark_eV": -7.7}, "Al 3p": {"electrons_per_atom": 2.4, "centre_eV": -4.22, "lower_mark_eV": -8.7, "upper_mark_eV": -1.0}}, "states_at_the_fermi_level_per_eV_per_atom": 0.36, "mean_states_per_eV_per_atom_in_ranges_from_the_fermi_level": {"−1.5 to 0 eV": 0.31, "−0.3 to 0 eV": 0.39, "0 to 0.3 eV": 0.38, "0 to 1.5 eV": 0.44}, "shares_at_the_fermi_level_percent": {"Al 3p": 40, "La 5d": 12, "La 4f": 4, "Zn 3d": 2, "the rest": 43}, "states_at_the_fermi_level_per_eV_per_atom_of_its_element": {"La 5d": 0.54, "La 4f": 0.19, "Zn 3d": 0.016, "Al 3p": 0.27}}, "structure": {"cell": {"a": 5.19, "b": 9.125, "c": 9.245}, "sites": [["La", "2a", 0, 0, 0], ["Zn", "2b", 0, 0.5, 0.275], ["Zn", "8e", 0.2493, 0.253, 0.2473], ["Al", "2a", 0, 0, 0.3532], ["Al", "2a", 0, 0, 0.6402], ["Al", "2b", 0, 0.5, 0.7188], ["Al", "4d", 0, 0.2778, 0.4977], ["Al", "4d", 0, 0.3555, 0.996]], "relaxed_in": "r²SCAN", "starting_structure": "a calculated one from the Alexandria database"}, "ground_state": {"method": "r²SCAN", "program": "our DFT code", "energy_above_hull_meV_per_atom": 64, "magnetic_order": "none"}, "notes_on_the_results": {"notes": ["Within 1.5 eV of the Fermi level the density of states, per eV and atom and averaged over about 0.1 eV, is highest (0.53) at the upper end of that range. Within 1.5 eV of the Fermi level it is lowest (0.25) at −1.30 eV.", "The rest of the states lies in shells that aren't named, such as most elements' outer s, or in no orbital, as between the atoms. At the Fermi level it is so large that the named shells are a poor description. Most metals' empty p shells aren't projected on, so their neighbours' counts and shares take in part of that weight."]}, "run_times": {"this_property": ["Our DFT code, r²SCAN single point with density of states (13 atoms, 8×8×8 k-mesh, 15×15×15 k-mesh for the density of states): 93 s on 16 vCPUs (AMD EPYC)."]}}